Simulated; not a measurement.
{"step": "Zr(CH3O)(MeCp)* → Zr(CH3O)* + (MeCp)*", "abbreviations": {"MeCp": "methylcyclopentadienyl, C6H7"}, "face": "ZrSi₂(021)", "about": "Part of a network of reactions for the thermal atomic layer deposition of ZrSi2 on itself. The slab was cut from the crystal at rev-vdW-DF2's lattice (a = 3.698, b = 14.789, c = 3.674 Å), and is 8.9 Å thick, with its lowest 56% of atoms held and Si outermost. In rev-vdW-DF2 it had the lowest surface energy, by only 2.8%, of 36 endings of 9 low-index faces that aren't polar, each in its smallest cell, at chemical potentials midway between those of the film's equilibria with its two neighbouring solids. In rev-vdW-DF2's tests of this slab with Cl, CO and an adatom, a finer k-mesh than the energies' moved an energy of adsorption by up to 0.02 eV (1.3%), a wider cell (where the site was the same) by 0.03 eV (2.3%), and more held layers by 0.10 eV (7.1%), where the percentages are of those energies' mean size. By rev-vdW-DF2's static energies this ending would take up more Si even at the film's Si-poor limit, so a lone fragment here binds to a face that would probably be partly covered.", "method": "Plane-wave PAW DFT in our DFT code. rev-vdW-DF2 made the structures and vibrations, from starts that learned potentials proposed, and r²SCAN+rVV10, optB88-vdW and RPBE are single points on those structures. optB88-vdW is close kin to rev-vdW-DF2, so their agreement shows little, and RPBE has no dispersion, so it binds large fragments too weakly. A star marks what is adsorbed. Each fragment is alone in its cell on a clean face, where a film that grows is crowded and rough. Energies are electronic, with no zero-point energy unless they say so. The slab is Zr18Si36, with its lowest 30 atoms held, in a cell of 0.92 nm² by 27.5 Å, with a dipole correction. Its k-mesh is 2×2 shifted for structures and 3×3 for energies, which are extrapolated from a Gaussian smearing of 0.2 eV. Each energy had a search for lower electronic states. rev-vdW-DF2's also tested for a magnet, and the other methods have spin only where it found one. Wavenumbers are with the slab held still, so by the reduced mass the stretch of a bond to one of its atoms is too low, by up to about half where that atom is much the lighter. Reactants and products are each at their lowest found, and apart, from runs that aren't among those timed here. Atoms count as bonded within 1.22 times the sum of their covalent radii plus 0.1 Å, and hollows of different stacking aren't told apart.", "search": "The learned potential PET-MAD began 32 scans, and refined the lowest, which it also tried at 24 other places. Another learned potential climbed from 32 copies of the lowest tops. DFT tried 2 of the lowest paths, and a lower one may exist. Moves between sites and conformers are taken to be faster than the step. One calculator jumped between all these structures, which is the likely cause of any warning on its trajectory's energy.", "known_errors": ["Against 15 barriers of small molecules on Ru, Rh, Ir and NiAl, derived from measurements (three are those of functionals that match molecular beams, one of them RPBE), the mean absolute error was 0.41 eV (46% of the mean size) in rev-vdW-DF2, 0.50 (55%) in r²SCAN+rVV10, 0.35 (39%) in optB88-vdW and 0.16 (18%) in RPBE. On average rev-vdW-DF2 put the 7 from the gas 0.56 eV (77%) too low, the 5 splittings on the surface 0.29 eV (31%) too low and the 3 recombinations 0.28 eV (22%) too high. In rev-vdW-DF2, 29 differences between them of over 0.2 eV (0.87 on average) were 58% off, and 86% had the right sign. So rev-vdW-DF2 missed our pass mark (0.2 eV and 25%, with differences under 50% off and 85% right in sign). RPBE met it. Trends between faces are barely tested. No measured case had a halogen, a precursor or a large ligand, or was on Mo or a silicide.", "In all 26 whole reactions that were checked against tabulated enthalpies (of metal halides, carbonyls and RuO₄), all four methods put the way from the gaseous precursor to the film too far uphill, by a mean 1.6 to 1.9 eV a molecule (47% to 57% of the mean size). Their spread doesn't show this error, and how it's shared among the steps is unknown.", "A random 162 steps were searched again on PET-MAD alone, about three times as hard and from another seed. In rev-vdW-DF2 its top was over 0.1 eV lower (about 14% of a typical barrier) in 24, and that much higher in 11. Only 10 of the lower ones were converged saddles that lead to the products, and those were at most 0.5 eV lower.", "As a test of the program alone, VASP made r²SCAN+rVV10 single points on the same structures for 1099 steps of smaller fragments without spin. Its barriers differed from our DFT code's by a mean 0.004 eV (0.6% of their mean size), and by at most 0.03."], "outcome": "The top is a saddle that was converged on DFT's forces, with a negative curvature along its mode. DFT relaxations from its two sides gave the structures before and after it. Those could stop at 0.05 eV/Å, so either may be a shelf and no true minimum.", "top_above_the_reactants_eV": {"rev-vdW-DF2": 1.9, "r²SCAN+rVV10": 2.08, "optB88-vdW": 1.89, "RPBE": 1.7, "range": "0.38 eV, 20% of their mean size (0.19 eV without RPBE)"}, "reaction_energy_eV": {"rev-vdW-DF2": 1.09, "r²SCAN+rVV10": 1.15, "optB88-vdW": 1.11, "RPBE": 0.89, "range": "0.26 eV, 25% of their mean size (0.06 eV without RPBE)", "signs": "agree"}, "rates": {"about": "By transition-state theory, at kT/h over the highest in free energy of the top and the two sides, with no tunnelling, diffusion or count of equivalent paths. Where two fragments meet, a constant is per site, and is to be multiplied by both coverages. The adsorbate's atoms vibrate harmonically on a rigid slab, with imaginary modes and those under 50 cm⁻¹ raised to that, which understates the entropy of what is loosely bound.", "°C": [200, 300, 400], "forward": {"rev-vdW-DF2_zero_point_change_to_the_top_eV": -0.07, "rev-vdW-DF2_prefactor_over_the_top_at_300_°C_per_s": "5.7e+13", "log10_rate_constant_per_s": {"rev-vdW-DF2": [-5.7, -2.3, 0.2], "r²SCAN+rVV10": [-7.7, -3.9, -1.2], "optB88-vdW": [-5.7, -2.2, 0.2], "RPBE": [-3.6, -0.5, 1.7], "range": [4.1, 3.4, 2.9], "range_without_RPBE": [2.0, 1.7, 1.4]}}, "backward": {"rev-vdW-DF2_zero_point_change_to_the_top_eV": -0.02, "rev-vdW-DF2_prefactor_over_the_top_at_300_°C_per_s": "2.1e+12", "log10_rate_constant_per_s": {"rev-vdW-DF2": [3.9, 5.4, 6.5], "r²SCAN+rVV10": [2.7, 4.4, 5.6], "optB88-vdW": [4.2, 5.7, 6.7], "RPBE": [3.9, 5.4, 6.5], "range": [1.5, 1.3, 1.1], "range_without_RPBE": [1.5, 1.3, 1.1]}}}, "in_rev-vdW-DF2": {"apart": {"Zr(CH3O)(MeCp)*": "Zr to 3 Si and 3 Zr; O to 1 Zr", "Zr(CH3O)*": "Zr to 4 Si and 2 Zr", "(MeCp)*": "C to 1 Zr; C to 1 Si"}, "along_the_path": {"before": {"eV_against_the_top_on_the_structures_mesh": -0.42, "parting_Zr1–C9_Å": 2.72, "bonded": "Zr to 4 Si and 3 Zr; C to 1 Si"}, "top": {"eV_against_the_top_on_the_structures_mesh": 0.0, "parting_Zr1–C9_Å": 3.6, "bonded": "Zr to 4 Si and 2 Zr; C to 1 Si"}, "after": {"eV_against_the_top_on_the_structures_mesh": -0.01, "parting_Zr1–C9_Å": 3.72, "bonded": "Zr to 4 Si and 2 Zr; C to 1 Si"}}, "at_the_top": {"bonds_to_the_slab_Å": {"Zr1–Si(s)": [2.65, 2.65, 2.9, 3.15], "Zr1–Zr(s)": [3.15, 3.16], "C6–Si(s)": [2.33]}, "own_bonds_Å": {"C2–C6": 1.51, "C6–C7": 1.44, "C7–C9": 1.39, "C9–C11": 1.44, "C6–C13": 1.45, "C11–C13": 1.41, "Zr1–O19": 1.93, "C15–O19": 1.4}, "bader_charge_e": 0.59, "bader_charges_e": {"Zr1": 1.54, "C2": 0.03, "C6": -0.18, "C7": -0.06, "C9": -0.09, "C11": -0.13, "C13": -0.12, "C15": 0.55, "O19": -1.18}, "work_function_eV": {"clean": 4.95, "with_it": 3.94}, "d_band_centre_of_the_bonded_atoms_when_clean_eV": 1.31, "largest_move_of_a_slab_atom_Å": 0.22, "wavenumbers_cm-1": "35i 33 46 64 82 86 112 126 130 141 157 169 194 196 214 228 312 476 545 561 623 708 754 809 827 864 893 951 990 1016 1028 1047 1129 1135 1138 1208 1219 1297 1344 1352 1405 1417 1425 1428 1437 1438 1443 2903 2910 2960 2967 2968 3000 3102 3110 3117 3136", "structure_Å": "Zr1 0.00 0.00 0.87; C2 -1.08 6.16 2.69; H3 0.01 6.28 2.66; H4 -1.42 6.32 3.73; H5 -1.53 6.96 2.07; C6 -1.50 4.79 2.23; C7 -0.87 3.57 2.68; H8 0.17 3.50 2.98; C9 -1.80 2.54 2.67; H10 -1.63 1.51 2.99; C11 -3.05 3.06 2.18; H12 -4.01 2.55 2.21; C13 -2.88 4.44 1.94; H14 -3.68 5.15 1.77; C15 0.18 -0.45 4.17; H16 -0.05 -1.50 4.40; H17 1.20 -0.23 4.52; H18 -0.52 0.20 4.72; O19 0.08 -0.22 2.79; Si(s) 0.40 -0.28 -1.99; Zr(s) -2.31 -0.79 -1.13; Zr(s) -0.14 2.41 -1.18; Si(s) 0.01 -2.30 -0.44; Si(s) 2.17 0.87 -0.38; Si(s) -2.51 1.73 0.05; Si(s) -0.63 4.82 0.06"}}, "run_times": ["a search for a fragment's poses with the learned potential PET-MAD (73 atoms): 621 s on 16 vCPUs (Intel Xeon).", "a search for a step's saddles with the learned potential PET-MAD (73 atoms): 1,608 s on 16 vCPUs (AMD EPYC).", "rev-vdW-DF2 search for a saddle and its ends in our DFT code, with the learned potential PET-MAD choosing the steps (73 atoms): 541 s on 16 vCPUs (AMD EPYC).", "rev-vdW-DF2 relaxation of a slab in our DFT code (54 atoms): 18 s on 16 vCPUs (AMD EPYC).", "rev-vdW-DF2 single point on a slab in our DFT code, with a search for lower electronic states, 3 runs (54 to 73 atoms): 10 to 330 s each on 16 vCPUs (AMD EPYC, Intel Xeon).", "r²SCAN+rVV10 single point on a slab in our DFT code, with a search for lower electronic states, 2 runs (54 to 73 atoms): 68 to 227 s each on 16 vCPUs (AMD EPYC, Intel Xeon).", "optB88-vdW single point on a slab in our DFT code, with a search for lower electronic states, 2 runs (54 to 73 atoms): 39 to 75 s each on 16 vCPUs (Intel Xeon).", "RPBE single point on a slab in our DFT code, with a search for lower electronic states, 2 runs (54 to 73 atoms): 42 to 70 s each on 16 vCPUs (Intel Xeon).", "searches for saddles and their ends with a learned potential, and not DFT (73 atoms): 42 s on one shared H100.", "rev-vdW-DF2 force constants of an adsorbate by finite differences in our DFT code, 4 runs (73 atoms): 238 to 667 s each on 16 vCPUs (AMD EPYC, Intel Xeon)."]}